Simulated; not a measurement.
{"formula": "LaNi5", "space_group": "P6/mmm", "property": "relaxed structure and ground state", "method": {"name": "vdW-DF-cx", "program": "VASP 6.6.1", "in_general": "The crystal is relaxed with density functional theory in VASP, a plane-wave PAW code, using vdW-DF-cx, a nonlocal van der Waals functional, with spin. DFT starts from a learned potential's guess (PET-MAD or PET-OMat) where that lies near the starting structure, and from the starting structure too where the guess goes far. A few collinear magnetic orders are tried wherever a moment survives, and the relaxation keeps the starting symmetry unless such an order lowers it. All this is at 0 K, for perfectly ordered crystals, without zero-point energy, spin–orbit coupling or a Hubbard U. VASP gives the energies, forces and stresses, and our own optimiser moves the atoms and the cell, with the stress corrected for the finite cutoff.", "caveats": ["This functional's exchange is a GGA's, which makes a magnetic insulator's gap far too narrow, or closes it. In our test rev-vdW-DF2 gave NiCl₂ 1.0 eV, where HSE06 gave 4.2."]}, "notes": ["This functional's exchange is a GGA's, which makes a magnetic insulator's gap far too narrow, or closes it. In our test rev-vdW-DF2 gave NiCl₂ 1.0 eV, where HSE06 gave 4.2."], "values": {"volume_Å3_per_atom": 13.79, "density_g_per_cm3": 8.68, "formation_energy_eV_per_atom": -0.281, "band_gap_eV": 0.0, "magnetic_order": "ferromagnetic", "net_spin_moment_μB_per_formula_unit": 1.33, "largest_atomic_spin_moment_μB": 0.34}, "structure": {"cell": {"a": 4.93, "c": 3.931}, "sites": [["La", "1a", 0, 0, 0], ["Ni", "2c", "1/3", "2/3", 0], ["Ni", "3g", 0.5, 0, 0.5]], "relaxed_in": "vdW-DF-cx", "starting_structure": "a measured one from the Crystallography Open Database", "before_relaxation": {"space_group": "P6/mmm", "cell": {"a": 5.013, "c": 3.987}, "sites": [["La", "1a", 0, 0, 0], ["Ni", "2c", "1/3", "2/3", 0], ["Ni", "3g", 0.5, 0, 0.5]]}}, "measured": ["Measured at an unlisted temperature: a = 5.013 Å and c = 3.987 Å (Kisi et al., Journal of Alloys and Compounds, 1992; COD 1000025). The relaxed volume is 4.6% smaller."], "notes_on_the_results": {"notes": ["Relaxed LaNi₅: space group P6/mmm, 6 atoms in the primitive cell, 13.79 Å³ per atom, 8.68 g/cm³", "Neighbours: La has 18 Ni (6 at 2.85 and 12 at 3.15 Å) and 2 La at 3.93 Å. Ni1 has 9 Ni (6 at 2.43 and 3 at 2.85 Å) and 3 La at 2.85 Å. Ni2 has 8 Ni (4 at 2.43 and 4 at 2.46 Å) and 4 La at 3.15 Å [icosahedron].", "Formation energy: −0.281 eV per atom, from double hcp La (space group P6_3/mmc) and ferromagnetic fcc Ni (space group Fm-3m).", "Magnetism: ferromagnetic, with a net moment of 1.33 μB per formula unit (μ₀M = 0.187 T). The moments within atomic spheres, whose radii are about 0.4 of each atom's shortest bond and so grow with it, are La −0.04, Ni1 0.26, Ni2 0.34 μB. DFT often gives a metal weak moments that the real one lacks, so these may not be real.", "This is the lowest state found from ten collinear starts. On the structure relaxed from parallel spins, rougher runs with fewer k-points give the states these energies in meV per Ni: parallel, 0; no moments, +4.3. With each relaxed and with the full k-points, the best other state lies 4.8 meV per Ni higher.", "Band gap (vdW-DF-cx): none, so it is a metal. The density of states at the Fermi level, averaged over about 0.1 eV, is 0.89 per eV per atom. Its spin polarisation is 29%, in favour of the minority spin."]}, "run_times": {"this_calculation": ["VASP, vdW-DF-cx single point, 13 runs: from 68 s (6 atoms, 392 k-points, light settings) to 33 min (12 atoms, 196 k-points, spin-polarised, light settings) on 16 vCPUs, summing to 93 min.", "The learned potential PET-OMat, finite-difference Hessian to precondition DFT's relaxation, 2 runs (6 atoms): 10 to 13 s each on 4 vCPUs (AMD EPYC).", "VASP, vdW-DF-cx relaxation, 2 runs (6 atoms): 7.7 min (288 k-points, spin-polarised, 3 steps) and 10 min (640 k-points, 5 steps) on 16 vCPUs.", "VASP, vdW-DF-cx single point with band energies (6 atoms, 640 k-points, bands at 148 k-points, spin-polarised): 9.4 min on 16 vCPUs (Intel Xeon).", "Together these used 32 vCPU-hours."]}}